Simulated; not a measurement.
{"formula": "K3Np2HfS6", "space_group": "C2/m", "property": "relaxed structure and formation energy", "method": {"name": "r²SCAN+rVV10", "program": "dft", "known_error": "On compounds of Pa to Cm in our tests, with or without rVV10, it missed over 50 measured formation enthalpies by 0.07 to 0.08 eV per atom and 147 volumes by 2.2% on average."}, "notes": ["A learned potential took the relaxation's first steps, and DFT finished it. No distortion of lower symmetry was looked for, except any that an order of spins or orbitals brings, so the crystal may be unstable against one.", "The values with spin–orbit coupling rest on a further run, with no atom moved and the spins started along c. All the others leave it out. With Pa to Cm we haven't tested the coupling's effect on the formation energy against measurement, and it can differ much between functionals and between programs.", "The hull is built from a list of measured and predicted phases of these elements, in the same method. Most of those were relaxed by a learned potential and then loosely by DFT, which in a few left the potential's cell as it was.", "In our tests the cohesive energies of 22 transition metals missed by 0.4 eV per atom on average, and a compound carries its elements' errors in proportion.", "In our tests the cohesive energies of Th to Cm missed by up to 1 eV per atom.", "The states at the Fermi level are averaged over about 0.1 eV.", "A label such as K1 counts that element's sites, in the structure's order.", "The formation energy is relative to bcc K, α-Np, hcp Hf and orthorhombic S₈.", "Our list of phases has no other structure of this formula, so none was compared.", "A partly filled 5f shell has several states in r²SCAN, and a calculation can end in one that is up to 0.1 eV per atom above the lowest, with another gap and another ranking of the magnetic orders. In our tests, r²SCAN's volumes for metals with moments on uranium, plutonium or americium ran from 6% too small to 15% too large.", "The moments on neptunium are the spins alone, without the orbital moment, which opposes the spin and is usually as large or larger. The real moments on neptunium, and their order, may be quite different, and in many such metals they vanish.", "Neptunium has no stable isotope, so this crystal is radioactive.", "r²SCAN+rVV10 can give a metal moments that are too large, or that the real one lacks, and can choose the wrong order."], "caution": "Some of these results are doubtful; see the notes after them.", "values": {"formation_energy_eV_per_atom": -1.844, "energy_above_hull_meV_per_atom": 29, "cohesive_energy_eV_per_atom": 4.99, "band_gap_eV": 0.0, "states_at_fermi_level_per_eV_per_atom": 0.34, "unenhanced_sommerfeld_coefficient_mJ_per_K2_per_mol_of_atoms": 0.8, "density_g_per_cm3": 5.34, "volume_Å3_per_atom": 24.95, "magnetic_order": "antiferromagnetic", "kind_of_order_is_decided_in_this_method": false, "net_moment_μB_per_formula_unit": 0.0, "formation_energy_with_spin_orbit_eV_per_atom": -1.813, "band_gap_with_spin_orbit_eV": 0.0, "states_at_fermi_level_with_spin_orbit_per_eV_per_atom": 0.34, "dimensions_of_bonding": 3, "is_polar": false, "nearest_neighbours_Å": {"Hf–S": 2.61, "Np–S": 2.81, "K–S": 3.09}, "neighbours": {"K1": "6 S (4 at 3.09 and 2 at 3.26 Å) [KS₆ octahedron, angles 74 to 106°]", "K2": "6 S (2 at 3.10, 2 at 3.12 and 2 at 3.23 Å) [KS₆ octahedron, angles 73 to 103°]", "Np": "6 S at 2.81 Å [NpS₆ octahedron, angles 82 to 95°]", "Hf": "6 S at 2.61 Å [HfS₆ octahedron]", "S1": "1 Hf at 2.61 Å, 2 Np at 2.81 Å and 3 K (2 at 3.12 and 1 at 3.26 Å)", "S2": "1 Hf at 2.61 Å, 2 Np at 2.81 Å and 3 K (1 at 3.09, 1 at 3.10 and 1 at 3.23 Å)"}, "shortest_distances_of_other_pairs_Å": {"K–K": 3.92, "Np–Np": 3.97, "Np–Hf": 3.98}, "lowest_mixture_of_other_formulas": [{"formula": "KNpS2", "space_group": "R-3m", "share_of_atoms": 0.667, "formation_energy_eV_per_atom": -1.941, "structure_is_from": "Alexandria"}, {"formula": "K2HfS3", "space_group": "P6_3/mcm", "share_of_atoms": 0.25, "formation_energy_eV_per_atom": -1.735, "structure_is_by_analogy": true}, {"formula": "HfS", "space_group": "P-6m2", "share_of_atoms": 0.083, "formation_energy_eV_per_atom": -1.741, "structure_is_from": "the Materials Project"}], "energy_above_that_mixture_meV_per_atom": 29}, "structure": {"cell": {"a": 6.901, "b": 11.929, "c": 7.629, "beta": 107.55}, "sites": [["K", "2a", 0, 0, 0], ["K", "4g", 0, 0.329, 0], ["Np", "4h", 0, 0.1663, 0.5], ["Hf", "2d", 0, 0.5, 0.5], ["S", "4i", 0.259, 0, 0.7057], ["S", "8j", 0.2237, 0.3447, 0.7045]], "relaxed_in": "r²SCAN+rVV10", "before_relaxation": {"source": "a calculated one from the Alexandria database", "space_group": "C2/m", "cell": {"a": 6.875, "b": 11.908, "c": 7.736, "beta": 107.28}, "sites": [["K", "2a", 0, 0, 0], ["K", "4g", 0, 0.3311, 0], ["Np", "4h", 0, 0.1665, 0.5], ["Hf", "2d", 0, 0.5, 0.5], ["S", "4i", 0.252, 0, 0.7001], ["S", "8j", 0.2242, 0.3425, 0.6999]]}}, "notes_on_the_results": {"notes": ["Through its 6 S, Np shares edges with 3 Np and 3 Hf. Through its 6 S, Hf shares edges with 6 Np. That count leaves out K.", "The magnetic order is undecided, since the lowest states are too close to rank with confidence.", "Its Fermi level lies about 0.4 eV above a gap of about 0.7 eV, with 2 electrons between them for every 24 atoms. DFT can miss strong correlation in the 5f bands of neptunium, so the real states at the Fermi level may be quite different."]}, "run_times": {"relaxation_and_ground_state": ["The learned potential PET-OMat, first guess at the structure, which DFT may not use (12 atoms): 6 s on 4 vCPUs (AMD EPYC).", "r²SCAN+rVV10 single point (12 atoms, 40 k-points, spin-polarised): 6.6 min on 4 vCPUs (Intel Xeon).", "r²SCAN+rVV10 single point, 18 runs (spin-polarised): from 76 s (24 atoms, 90 k-points, light settings) to 29 min (24 atoms, 180 k-points) on 16 vCPUs, summing to 2.2 h.", "r²SCAN+rVV10 single point, 2 runs (24 atoms, 180 k-points, spin-polarised): 21 to 29 min each on 32 vCPUs (Intel Xeon).", "r²SCAN+rVV10 relaxation (12 atoms, 180 k-points, spin-polarised, 6 steps): 5.8 min on 16 vCPUs (Intel Xeon).", "r²SCAN+rVV10 relaxation, 4 runs (24 atoms, spin-polarised): from 15 min (64 k-points, 6 steps) to 82 min (180 k-points, 4 steps) on 32 vCPUs (Intel Xeon), summing to 3.2 h.", "r²SCAN+rVV10 relaxation, with its SCF unconverged, 4 runs (24 atoms, spin-polarised): from 3.1 min (64 k-points) to 36 min (180 k-points) on 16 vCPUs (Intel Xeon), summing to 61 min.", "r²SCAN+rVV10 single point, with its SCF unconverged (24 atoms, 180 k-points, spin-polarised): 23 min on 16 vCPUs (Intel Xeon).", "r²SCAN+rVV10 single point with band energies, with its SCF unconverged, 2 runs (24 atoms, 180 k-points, bands at 249 k-points, spin-polarised): 13 to 27 min each on 16 vCPUs (Intel Xeon).", "r²SCAN+rVV10 single point with band energies (24 atoms, 180 k-points, bands at 249 k-points, spin-polarised): 24 min on 32 vCPUs (Intel Xeon).", "r²SCAN+rVV10 single point with density of states (24 atoms, 36 k-points, 288-point k-mesh for the density of states, spin-polarised): 14 min on 16 vCPUs (Intel Xeon).", "r²SCAN+rVV10+SOC single point with density of states, with its SCF unconverged (24 atoms, 36 k-points, 288-point k-mesh for the density of states): 35 min on 16 vCPUs (Intel Xeon).", "r²SCAN+rVV10+SOC single point with density of states (24 atoms, 36 k-points, 288-point k-mesh for the density of states): 75 min on 32 vCPUs (Intel Xeon).", "Together these used 263 vCPU-hours."]}}